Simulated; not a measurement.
{"series": "Guests making the same hops into vacancies of amorphous TiB₂: hop 3, between sites of Ti", "what_changes": "the guest", "about": "These values are gathered from the members' own records, and the series may have further members that aren't given here. A pair of members is compared in the methods that have both. The methods disagree on it if two put it in opposite orders, each by more than any stated margin, and it's otherwise too close to tell if one is within that margin. Signs are counted likewise. A percentage is null where the mean size is within the margin. Agreement between methods doesn't show that they're right.", "quantities": [{"quantity": "the energy of putting the guest on that site, against both elements, in eV", "methods_and_checks": ["Plane-wave PAW DFT, on paths that a learned potential proposed, in cells of 100 to 120 atoms that learned potentials quenched. The other methods are single points on them, and PBEsol's and RPBE's are scaled to their own volumes. This sort of host hasn't been checked. In metallic glasses, changes between guests in the main method's mean activation over the host's own atom missed those in measured activation energies of diffusion by 105% of their size. Sites differ, and one guest's barriers in one host scatter by a median 60% of their mean."], "members": [{"member": "Li", "r²SCAN": 1.97, "PBEsol": 2.13, "RPBE": 1.88}, {"member": "Be", "r²SCAN": 2.46, "PBEsol": 2.46, "RPBE": 2.25}, {"member": "B", "note": "With no vacancy beside it, the guest slid 1.2 Å off the site.", "r²SCAN": 3.27, "PBEsol": 3.3, "RPBE": 3.07}, {"member": "Na", "r²SCAN": 3.63, "PBEsol": 4.07, "RPBE": 3.73}, {"member": "Mg", "r²SCAN": 2.11, "PBEsol": 2.22, "RPBE": 2.05}, {"member": "Al", "r²SCAN": 1.86, "RPBE": 1.73}, {"member": "P", "r²SCAN": 3.72, "PBEsol": 3.47, "RPBE": 3.49}, {"member": "K", "r²SCAN": 6.29, "PBEsol": 6.58, "RPBE": 6.41}, {"member": "V", "PBEsol": 0.55, "RPBE": 0.5}, {"member": "Cr"}, {"member": "Mn"}, {"member": "Fe"}, {"member": "Co"}, {"member": "Ni"}, {"member": "Cu", "r²SCAN": 2.63, "PBEsol": 2.59, "RPBE": 2.43}, {"member": "Zn", "r²SCAN": 2.71, "PBEsol": 2.7, "RPBE": 2.59}, {"member": "Ga", "r²SCAN": 2.91, "PBEsol": 2.79, "RPBE": 2.77}, {"member": "Ge", "r²SCAN": 3.94, "PBEsol": 3.59, "RPBE": 3.63}, {"member": "Y", "r²SCAN": 1.71, "PBEsol": 1.92, "RPBE": 1.67}, {"member": "Zr", "r²SCAN": 0.55, "PBEsol": 0.51, "RPBE": 0.46}, {"member": "Nb", "r²SCAN": 0.54, "PBEsol": 0.5, "RPBE": 0.45}, {"member": "Mo", "r²SCAN": 1.1, "PBEsol": 0.96, "RPBE": 0.93}, {"member": "Ru", "r²SCAN": 1.47, "PBEsol": 1.37, "RPBE": 1.3}, {"member": "Rh", "r²SCAN": 1.52, "PBEsol": 1.38, "RPBE": 1.32}, {"member": "Pd", "r²SCAN": 2.15, "PBEsol": 1.92, "RPBE": 1.89}, {"member": "Ag", "r²SCAN": 3.69, "PBEsol": 3.46, "RPBE": 3.45}, {"member": "In", "r²SCAN": 3.91, "PBEsol": 3.84, "RPBE": 3.89}, {"member": "Sn", "r²SCAN": 4.35, "PBEsol": 4.18, "RPBE": 4.16}, {"member": "Sb", "r²SCAN": 5.24, "PBEsol": 4.98, "RPBE": 4.9}, {"member": "La", "r²SCAN": 3.3, "PBEsol": 3.58, "RPBE": 3.16}, {"member": "Hf", "r²SCAN": 0.42, "PBEsol": 0.4, "RPBE": 0.41}, {"member": "Ta", "r²SCAN": 0.53, "PBEsol": 0.49, "RPBE": 0.46}, {"member": "W", "r²SCAN": 1.33, "PBEsol": 1.16, "RPBE": 1.15}, {"member": "Re", "r²SCAN": 1.42, "PBEsol": 1.3, "RPBE": 1.28}, {"member": "Ir", "r²SCAN": 1.68, "PBEsol": 1.56, "RPBE": 1.5}, {"member": "Pt", "r²SCAN": 1.95, "PBEsol": 1.76, "RPBE": 1.72}, {"member": "Au", "r²SCAN": 3.5, "PBEsol": 3.21, "RPBE": 3.21}, {"member": "Bi", "r²SCAN": 6.17, "PBEsol": 6.01, "RPBE": 5.79}]}, {"quantity": "the guest's binding to the vacancy, positive where they attract, in eV", "methods_and_checks": ["Plane-wave PAW DFT, on paths that a learned potential proposed, in cells of 100 to 120 atoms that learned potentials quenched. The other methods are single points on them, and PBEsol's and RPBE's are scaled to their own volumes. This sort of host hasn't been checked. In metallic glasses, changes between guests in the main method's mean activation over the host's own atom missed those in measured activation energies of diffusion by 105% of their size. Sites differ, and one guest's barriers in one host scatter by a median 60% of their mean."], "members": [{"member": "Li", "r²SCAN": 0.18, "PBEsol": 0.23, "RPBE": 0.18}, {"member": "Be", "note": "Its record lists a doubt.", "r²SCAN": 0.11, "PBEsol": 0.16, "RPBE": 0.11}, {"member": "B", "note": "Its record lists a doubt.", "r²SCAN": 0.48, "PBEsol": 0.5, "RPBE": 0.47}, {"member": "Na", "r²SCAN": 0.52, "PBEsol": 0.55, "RPBE": 0.51}, {"member": "Mg", "r²SCAN": 0.31, "PBEsol": 0.33, "RPBE": 0.3}, {"member": "Al", "r²SCAN": 0.19, "PBEsol": 0.23, "RPBE": 0.19}, {"member": "P", "note": "Its record lists a doubt.", "r²SCAN": 0.69, "PBEsol": 0.69, "RPBE": 0.68}, {"member": "K", "note": "Its record lists a doubt.", "r²SCAN": 0.96, "PBEsol": 1.04, "RPBE": 0.93}, {"member": "V", "r²SCAN": -0.07, "PBEsol": -0.07, "RPBE": -0.09}, {"member": "Cr"}, {"member": "Mn"}, {"member": "Fe"}, {"member": "Co"}, {"member": "Ni"}, {"member": "Cu", "r²SCAN": 0.2, "PBEsol": 0.26, "RPBE": 0.21}, {"member": "Zn", "r²SCAN": 0.22, "PBEsol": 0.26, "RPBE": 0.23}, {"member": "Ga", "note": "Its record lists a doubt.", "r²SCAN": 0.25, "PBEsol": 0.29, "RPBE": 0.25}, {"member": "Ge", "r²SCAN": 0.42, "PBEsol": 0.4, "RPBE": 0.39}, {"member": "Y", "r²SCAN": 0.94, "PBEsol": 1.06, "RPBE": 0.88}, {"member": "Zr", "r²SCAN": 0.47, "PBEsol": 0.27, "RPBE": 0.35}, {"member": "Nb", "r²SCAN": -0.05, "PBEsol": -0.03, "RPBE": -0.04}, {"member": "Mo", "r²SCAN": 0.04, "PBEsol": 0.05, "RPBE": 0.03}, {"member": "Ru", "r²SCAN": 0.28, "PBEsol": 0.32, "RPBE": 0.27}, {"member": "Rh", "r²SCAN": 0.33, "PBEsol": 0.36, "RPBE": 0.31}, {"member": "Pd", "r²SCAN": 0.33, "PBEsol": 0.37, "RPBE": 0.33}, {"member": "Ag", "r²SCAN": 0.35, "PBEsol": 0.39, "RPBE": 0.35}, {"member": "In", "note": "Its record lists a doubt.", "r²SCAN": 0.44, "RPBE": 0.41}, {"member": "Sn", "note": "Its record lists a doubt.", "r²SCAN": 0.45, "PBEsol": 0.39, "RPBE": 0.43}, {"member": "Sb", "note": "Its record lists a doubt.", "r²SCAN": 0.74, "PBEsol": 0.65, "RPBE": 0.7}, {"member": "La", "note": "Its record lists a doubt.", "r²SCAN": 1.0, "PBEsol": 1.31, "RPBE": 1.02}, {"member": "Hf", "r²SCAN": 0.28, "PBEsol": 0.14, "RPBE": 0.23}, {"member": "Ta", "r²SCAN": -0.06, "PBEsol": -0.03, "RPBE": -0.05}, {"member": "W", "r²SCAN": 0.03, "PBEsol": 0.05, "RPBE": 0.03}, {"member": "Re", "r²SCAN": 0.17, "PBEsol": 0.2, "RPBE": 0.17}, {"member": "Ir", "r²SCAN": 0.41, "PBEsol": 0.44, "RPBE": 0.4}, {"member": "Pt", "r²SCAN": 0.41, "PBEsol": 0.45, "RPBE": 0.4}, {"member": "Au", "r²SCAN": 0.41, "PBEsol": 0.46, "RPBE": 0.41}, {"member": "Bi", "note": "Its record lists a doubt.", "r²SCAN": 0.82, "PBEsol": 0.85, "RPBE": 0.78}]}, {"quantity": "the hop's barrier, in eV", "methods_and_checks": ["Plane-wave PAW DFT, on paths that a learned potential proposed, in cells of 100 to 120 atoms that learned potentials quenched. The other methods are single points on them, and PBEsol's and RPBE's are scaled to their own volumes. This sort of host hasn't been checked. In metallic glasses, changes between guests in the main method's mean activation over the host's own atom missed those in measured activation energies of diffusion by 105% of their size. Sites differ, and one guest's barriers in one host scatter by a median 60% of their mean."], "members": [{"member": "Li", "r²SCAN": 0.53, "PBEsol": 0.62, "RPBE": 0.54}, {"member": "Be", "note": "Its record lists a doubt.", "r²SCAN": 0.76, "PBEsol": 0.65, "RPBE": 0.68}, {"member": "B", "note": "Its record lists a doubt.", "r²SCAN": 1.28, "PBEsol": 1.07, "RPBE": 1.16}, {"member": "Na", "r²SCAN": 0.67, "PBEsol": 0.63, "RPBE": 0.65}, {"member": "Mg", "r²SCAN": 0.92, "PBEsol": 1.0, "RPBE": 0.9}, {"member": "Al", "r²SCAN": 1.24, "PBEsol": 1.28, "RPBE": 1.19}, {"member": "P", "note": "Its record lists a doubt.", "r²SCAN": 0.41, "PBEsol": 0.32, "RPBE": 0.41}, {"member": "K", "note": "Its record lists a doubt.", "r²SCAN": 0.96, "PBEsol": 0.78, "RPBE": 0.87}, {"member": "Ti", "r²SCAN": 1.51, "PBEsol": 1.51, "RPBE": 1.46}, {"member": "V", "PBEsol": 1.99, "RPBE": 1.83}, {"member": "Cr"}, {"member": "Mn"}, {"member": "Fe"}, {"member": "Co"}, {"member": "Ni"}, {"member": "Cu", "r²SCAN": 0.79, "PBEsol": 0.83, "RPBE": 0.77}, {"member": "Zn", "r²SCAN": 0.81, "PBEsol": 0.98, "RPBE": 0.8}, {"member": "Ga", "note": "Its record lists a doubt.", "r²SCAN": 0.92, "PBEsol": 0.96, "RPBE": 0.88}, {"member": "Ge", "r²SCAN": 0.8, "PBEsol": 0.74, "RPBE": 0.76}, {"member": "Y", "r²SCAN": 1.13, "PBEsol": 1.01, "RPBE": 1.06}, {"member": "Zr", "r²SCAN": 1.46, "PBEsol": 1.21, "RPBE": 1.34}, {"member": "Nb", "r²SCAN": 2.02, "PBEsol": 2.0, "RPBE": 1.94}, {"member": "Mo", "r²SCAN": 2.13, "PBEsol": 1.91, "RPBE": 1.99}, {"member": "Ru", "r²SCAN": 1.54, "PBEsol": 1.39, "RPBE": 1.44}, {"member": "Rh", "PBEsol": 1.79, "RPBE": 1.69}, {"member": "Pd", "PBEsol": 1.31, "RPBE": 1.23}, {"member": "Ag", "r²SCAN": 1.01, "PBEsol": 1.22, "RPBE": 1.01}, {"member": "In", "note": "Its record lists a doubt.", "r²SCAN": 1.25, "PBEsol": 1.3, "RPBE": 1.18}, {"member": "Sn", "note": "Its record lists a doubt.", "r²SCAN": 1.45, "PBEsol": 1.47, "RPBE": 1.34}, {"member": "Sb", "note": "Its record lists a doubt.", "r²SCAN": 1.35, "PBEsol": 1.39, "RPBE": 1.3}, {"member": "La", "note": "Its record lists a doubt.", "r²SCAN": 0.64, "PBEsol": 0.68, "RPBE": 0.61}, {"member": "Hf", "r²SCAN": 1.5, "PBEsol": 1.28, "RPBE": 1.4}, {"member": "Ta", "r²SCAN": 1.88, "PBEsol": 1.96, "RPBE": 1.77}, {"member": "W", "r²SCAN": 2.44, "PBEsol": 2.21, "RPBE": 2.28}, {"member": "Re", "r²SCAN": 2.21, "PBEsol": 2.05, "RPBE": 2.07}, {"member": "Ir", "r²SCAN": 1.64, "PBEsol": 1.51, "RPBE": 1.56}, {"member": "Pt", "PBEsol": 1.64, "RPBE": 1.5}, {"member": "Au", "r²SCAN": 1.08, "PBEsol": 1.15, "RPBE": 1.03}, {"member": "Bi", "note": "Its record lists a doubt.", "r²SCAN": 1.56, "PBEsol": 1.57, "RPBE": 1.5}]}, {"quantity": "the energy of forming the vacancy beside the guest and making the hop, over that for the host's own atom, in eV", "methods_and_checks": ["Plane-wave PAW DFT, on paths that a learned potential proposed, in cells of 100 to 120 atoms that learned potentials quenched. The other methods are single points on them, and PBEsol's and RPBE's are scaled to their own volumes. This sort of host hasn't been checked. In metallic glasses, changes between guests in the main method's mean activation over the host's own atom missed those in measured activation energies of diffusion by 105% of their size. Sites differ, and one guest's barriers in one host scatter by a median 60% of their mean."], "members": [{"member": "Li", "r²SCAN": -1.16, "PBEsol": -1.12, "RPBE": -1.1}, {"member": "Be", "note": "Its record lists a doubt.", "r²SCAN": -0.86, "PBEsol": -1.03, "RPBE": -0.89}, {"member": "B", "note": "Its record lists a doubt.", "r²SCAN": -0.72, "PBEsol": -0.94, "RPBE": -0.77}, {"member": "Na", "r²SCAN": -1.35, "PBEsol": -1.44, "RPBE": -1.32}, {"member": "Mg", "r²SCAN": -0.9, "PBEsol": -0.85, "RPBE": -0.86}, {"member": "Al", "r²SCAN": -0.46, "PBEsol": -0.46, "RPBE": -0.45}, {"member": "P", "note": "Its record lists a doubt.", "r²SCAN": -1.79, "PBEsol": -1.89, "RPBE": -1.73}, {"member": "K", "note": "Its record lists a doubt.", "r²SCAN": -1.51, "PBEsol": -1.78, "RPBE": -1.52}, {"member": "V", "r²SCAN": 0.38, "PBEsol": 0.55, "RPBE": 0.46}, {"member": "Cr"}, {"member": "Mn"}, {"member": "Fe"}, {"member": "Co"}, {"member": "Ni"}, {"member": "Cu", "r²SCAN": -0.91, "PBEsol": -0.94, "RPBE": -0.9}, {"member": "Zn", "r²SCAN": -0.92, "PBEsol": -0.8, "RPBE": -0.89}, {"member": "Ga", "note": "Its record lists a doubt.", "r²SCAN": -0.85, "PBEsol": -0.84, "RPBE": -0.84}, {"member": "Ge", "r²SCAN": -1.13, "PBEsol": -1.18, "RPBE": -1.1}, {"member": "Y", "r²SCAN": -1.32, "PBEsol": -1.57, "RPBE": -1.28}, {"member": "Zr", "r²SCAN": -0.51, "PBEsol": -0.58, "RPBE": -0.47}, {"member": "Nb", "r²SCAN": 0.56, "PBEsol": 0.51, "RPBE": 0.53}, {"member": "Mo", "r²SCAN": 0.59, "PBEsol": 0.35, "RPBE": 0.5}, {"member": "Ru", "r²SCAN": -0.25, "PBEsol": -0.45, "RPBE": -0.29}, {"member": "Rh", "PBEsol": -0.09, "RPBE": -0.09}, {"member": "Pd", "RPBE": -0.56}, {"member": "Ag", "r²SCAN": -0.85, "PBEsol": -0.69, "RPBE": -0.8}, {"member": "In", "note": "Its record lists a doubt.", "r²SCAN": -0.7, "PBEsol": -0.56, "RPBE": -0.7}, {"member": "Sn", "note": "Its record lists a doubt.", "r²SCAN": -0.51, "PBEsol": -0.43, "RPBE": -0.55}, {"member": "Sb", "note": "Its record lists a doubt.", "r²SCAN": -0.9, "PBEsol": -0.78, "RPBE": -0.86}, {"member": "La", "note": "Its record lists a doubt.", "r²SCAN": -1.87, "PBEsol": -2.15, "RPBE": -1.87}, {"member": "Hf", "r²SCAN": -0.29, "PBEsol": -0.38, "RPBE": -0.3}, {"member": "Ta", "r²SCAN": 0.43, "PBEsol": 0.48, "RPBE": 0.36}, {"member": "W", "r²SCAN": 0.9, "PBEsol": 0.64, "RPBE": 0.79}, {"member": "Re", "r²SCAN": 0.52, "PBEsol": 0.33, "RPBE": 0.44}, {"member": "Ir", "r²SCAN": -0.28, "PBEsol": -0.44, "RPBE": -0.3}, {"member": "Pt", "PBEsol": -0.32, "RPBE": -0.36}, {"member": "Au", "r²SCAN": -0.84, "PBEsol": -0.83, "RPBE": -0.84}, {"member": "Bi", "note": "Its record lists a doubt.", "r²SCAN": -0.77, "PBEsol": -0.79, "RPBE": -0.74}]}]}